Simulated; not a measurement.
{"fragment": "Rh(Me-amd)(CO)2", "formula": "RhC6H9N2O2", "covered_by": "Zn*, 25 in the cell, or 15.9 a nm²", "abbreviations": {"Me-amd": "N,N'-dimethylacetamidinate, C4H9N2"}, "face": "Rh(111)", "about": "Part of a network of reactions for the thermal atomic layer deposition of Rh on itself. The slab was cut from the crystal at rev-vdW-DF2's lattice (a = 3.811 Å), and is 6.6 Å thick, with its lowest 50% of atoms held. In rev-vdW-DF2's tests of this slab with Cl, CO and an adatom, a finer k-mesh than the energies' moved an energy of adsorption by up to 0.01 eV (0.6%), a wider cell (where the site was the same) by 0.04 eV (2.1%), and more held layers by 0.06 eV (3.0%), where the percentages are of those energies' mean size. The clean slab has no moment in rev-vdW-DF2, but r²SCAN+rVV10 has a magnetic state that is 3 meV an atom lower, which isn't used.", "method": "Plane-wave PAW DFT in our DFT code. rev-vdW-DF2 made the structures and vibrations, from starts that learned potentials proposed, and r²SCAN+rVV10, optB88-vdW and RPBE are single points on those structures. optB88-vdW is close kin to rev-vdW-DF2, so their agreement shows little. RPBE has no dispersion, so it binds large fragments too weakly, to the slab and to each other. A star marks what is adsorbed. Energies are electronic, with no zero-point energy unless they say so. PET-MAD ran with D3 dispersion. The slab is Rh100, with its lowest 50 atoms held, in a cell of 1.57 nm² by 27.5 Å, with a dipole correction. Its k-mesh is 2×2 shifted for structures and 3×3 for energies, which are extrapolated from a Gaussian smearing of 0.2 eV. Each energy had a search for lower electronic states. rev-vdW-DF2's also tested for a magnet, and the other methods have spin only where it found one. In a bond or a structure the slab's atoms are marked (s) and the layer's (l), and z is from the slab's highest atom under the layer alone. Atoms count as bonded within 1.22 times the sum of their covalent radii plus 0.1 Å, and hollows of different stacking aren't told apart. Wavenumbers are with the slab held still, so by the reduced mass the stretch of a bond to one of its atoms is too low, by up to about half where that atom is much the lighter. The layer is held still too, so the stretch of a heavy atom's bond to one of its light atoms can be several times too low. The layer serves as the surface. Its atoms stay near their places in the lowest arrangement found in which all touch the slab, and none of the slab's moves by over about 1.8 Å. Each energy is taken against that layer alone. Whatever the equation names is added to the whole layer. Whether such a layer would form, or last at a process's temperature, isn't tested here.", "the_layer_alone_in_rev-vdW-DF2": {"copies_by_their_bonds": {"Zn to 3 Rh": 25}, "contacts_of_bonding_length_between_copies": {"Zn–Zn": 75}}, "known_errors": ["Against 9 binding energies of H, O and small molecules on Ru, Rh and Ir, derived from measurements, the mean absolute error was 0.33 eV (29% of the mean size) in rev-vdW-DF2, 0.49 (43%) in r²SCAN+rVV10, 0.33 (29%) in optB88-vdW and 0.29 (25%) in RPBE. In rev-vdW-DF2, all of them were too strong. RPBE's error is mostly that of NH₃ and two alkanes, which it binds too weakly or not at all. In rev-vdW-DF2, 7 differences between them of over 0.2 eV (0.61 on average) were 25% off, and 100% had the right sign. So rev-vdW-DF2 missed our pass mark (0.2 eV and 25%, with differences under 50% off and 85% right in sign). Trends between faces are barely tested. No measured case had a halogen, a precursor or a large ligand, or was on Mo or a compound.", "In all 26 whole reactions that were checked against tabulated enthalpies (of metal halides, carbonyls and RuO₄), all four methods put the way from the gaseous precursor to the film too far uphill, by a mean 1.6 to 1.9 eV a molecule (47% to 57% of the mean size). Their spread doesn't show this error, and how it's shared among the steps is unknown.", "That check is of clean faces. Among spectators only two values were checked, water's binding among O on Ru and CO's barrier to burning among O on Rh (with 0.44 of a layer, against the measured 0.5), and the mean absolute error was 0.18 eV (20% of the mean size) in rev-vdW-DF2, 0.33 (37%) in r²SCAN+rVV10, 0.18 (21%) in optB88-vdW and 0.27 (30%) in RPBE. These are too few for a pass.", "A lower arrangement may exist. A fragment that is no step's reactant has seldom had such a start.", "Of 161 random states and tops on covered faces, a search twice as long from another seed found one lower by over 0.1 eV for 29 (18%), by 1.12 eV at most, and only a higher one for 25. It found one for 1 of the 2 that had none.", "In 14 random cases with no spin in the narrower cells, VASP's r²SCAN+rVV10 gave the saddles' heights over their two ends within 0.008 eV of this program's on average (1.0% of their mean size), and 0.04 eV at worst."], "search": "The learned potential PET-MAD relaxed 112 starts, and then 96 changes to the lowest. The starts brought the free molecule down onto the layer, and as that could bond its centre to the surface, 72 more were docked. Another learned potential relaxed the lowest again, with more starts. DFT relaxed 4 of the proposed structures.", "reaction": "Rh(Me-amd)(CO)2(g) → Rh(Me-amd)(CO)2*", "its_energy_eV": {"covered": {"rev-vdW-DF2": -1.31, "r²SCAN+rVV10": -1.73, "optB88-vdW": -1.45, "RPBE": 0.53, "range": "2.26 eV, 180% of their mean size (0.42 eV without RPBE)", "signs": "differ, but only by RPBE's"}, "clean": {"rev-vdW-DF2": -3.56, "r²SCAN+rVV10": -4.22, "optB88-vdW": -3.51, "RPBE": -0.97}}, "rise_from_the_clean_face_eV": {"rev-vdW-DF2": 2.24, "r²SCAN+rVV10": 2.49, "optB88-vdW": 2.06, "RPBE": 1.5, "range": "0.99 eV, 48% of their mean size (0.43 eV without RPBE)", "signs": "agree"}, "in_rev-vdW-DF2": {"bonded": "Rh to 3 Zn; N to 1 Zn", "bonded_on_the_clean_face": "Rh to 3 Rh; N to 1 Rh; C to 3 Rh; C to 1 Rh", "bonds_to_the_slab_Å": {"Rh1–Zn(l)": [2.63, 2.67, 3.01], "N6–Zn(l)": [2.18]}, "own_bonds_Å": {"Rh1–N6": 2.21, "C2–N6": 1.47, "N6–C7": 1.4, "C7–C8": 1.5, "Rh1–N12": 2.2, "C7–N12": 1.3, "N12–C13": 1.45, "Rh1–C17": 1.86, "C17–O18": 1.16, "Rh1–C19": 1.91, "C19–O20": 1.16}, "bader_charge_e": -0.41, "bader_charges_e": {"Rh1": 0.41, "C2": 0.31, "N6": -1.06, "C7": 0.97, "C8": 0.01, "N12": -1.15, "C13": 0.35, "C17": 0.87, "O18": -1.12, "C19": 0.94, "O20": -1.12}, "work_function_eV": {"the_layer_alone": 4.65, "with_it": 4.06}, "wavenumbers_cm-1": "35 37 48 61 75 79 84 96 99 107 127 128 177 191 208 239 276 315 325 334 352 369 413 428 493 508 540 548 593 772 925 996 1018 1075 1092 1102 1126 1133 1279 1349 1383 1392 1410 1415 1423 1429 1437 1445 1604 1923 1979 2899 2916 2936 2962 2976 2978 2996 2998 3030", "structure_Å": "Rh1 0.00 0.00 4.38; C2 -2.04 2.40 5.08; H3 -3.07 2.80 5.00; H4 -1.37 3.13 4.60; H5 -1.77 2.31 6.14; N6 -1.91 1.10 4.39; C7 -2.57 0.05 5.03; C8 -3.92 0.22 5.66; H9 -4.51 0.98 5.13; H10 -3.82 0.53 6.71; H11 -4.47 -0.73 5.64; N12 -1.83 -1.01 5.05; C13 -2.21 -2.28 5.63; H14 -1.64 -3.09 5.15; H15 -3.28 -2.50 5.51; H16 -1.97 -2.29 6.71; C17 1.35 -1.24 4.70; O18 2.07 -1.97 5.26; C19 0.90 1.33 5.41; O20 1.54 2.13 5.94; Zn(l) 1.74 -1.05 2.16; Zn(l) 0.48 1.32 2.15; Zn(l) -0.94 -1.13 2.14; Zn(l) -2.29 1.26 2.25"}, "notes_on_the_results": {"doubts": ["Rh(Me-amd)(CO)2* on the clean face has a ligand that touches its Rh only by another atom than the usual C, which is 2.60 Å away."]}, "run_times": ["a search for a fragment's layers with the learned potential PET-MAD (133 atoms): 1,267 s on 16 vCPUs (AMD EPYC).", "anneals by molecular dynamics, and relaxations with a learned potential, and not DFT (125 atoms): 46 s on one shared H100.", "relaxations with a learned potential, and not DFT, 2 runs (125 to 145 atoms): 1 to 56 s each on one shared H100.", "rev-vdW-DF2 relaxation of a slab in our DFT code, 6 runs (125 to 145 atoms): 81 to 1,484 s each on 16 vCPUs (AMD EPYC, Intel Xeon).", "rev-vdW-DF2 single point on a slab in our DFT code, with a search for lower electronic states, 2 runs (125 atoms): 76 to 1,371 s each on 16 vCPUs (AMD EPYC, Intel Xeon).", "a search for a fragment's poses with the learned potential PET-MAD (145 atoms): 3,862 s on 16 vCPUs (Intel Xeon).", "a run of our DFT code that needed more memory, 3 runs (125 to 145 atoms): 281 to 767 s each on 16 vCPUs (AMD EPYC, Intel Xeon).", "rev-vdW-DF2 single point on a slab in our DFT code, with a search for lower electronic states, 3 runs (125 to 145 atoms): 543 to 847 s each on 32 vCPUs (AMD EPYC).", "r²SCAN+rVV10 single point on a slab in our DFT code, with a search for lower electronic states, 2 runs (125 to 145 atoms): 414 to 427 s each on 16 vCPUs (AMD EPYC).", "optB88-vdW single point on a slab in our DFT code, with a search for lower electronic states, 2 runs (125 to 145 atoms): 171 to 298 s each on 16 vCPUs (Intel Xeon).", "RPBE single point on a slab in our DFT code, with a search for lower electronic states, 2 runs (125 to 145 atoms): 95 to 410 s each on 16 vCPUs (AMD EPYC, Intel Xeon).", "rev-vdW-DF2 force constants of an adsorbate by finite differences in our DFT code, 4 runs (145 atoms): 1,657 to 2,878 s each on 16 vCPUs (AMD EPYC, Intel Xeon)."]}